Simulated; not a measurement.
{"material": "amorphous SiO₂/largely crystalline HfO₂ with an oxide layer of 50% Sc and 50% Ta, at 10.9×10¹⁴ cations/cm²", "family": "thinner and thicker dipole layers between amorphous silica and largely crystalline hafnia", "design": {"dopant": "Ta", "codopant": "Sc", "share": 50, "cations": 12}, "added_cations_1e14_per_cm2": {"Sc": 5.44, "Ta": 5.44}, "method": "Learned potentials made this structure. NEP89 quenched the two films, and PET-MAD relaxed them, and then, with every mass set to 25 u, melted the middle of the stack at 5000 K, held it at 3200 K for 4.5 ps, cooled it to 1400 K in 9 ps and then to 100 K, and relaxed it. r²SCAN at 500 eV (PAW, Γ point, dipole correction) then relaxed it for up to 12 steps, towards 0.12 eV/Å. Atoms tagged 0 stayed where the potentials put them, and those tagged 2 moved as one body. The undoped stacks' and crystalline oxides' values were calculated beforehand in the DFT code, with the same PAW files. A threshold shift is the vacuum step of a blank, which is the same stack with a layer of HfO₂, less this stack's. The blank's layer has as many cations as this one. What HSE06 adds to the blank is taken from a blank with eight. No cell was tested for whether bonds still join the silica to the hafnia.", "check_against_measurements": "At this dose the method failed its check. With La, Al and Y, mean shifts from the blank were 0.37 V off, where predicting no shift gives 0.29, though the three came out in the measured order. From the stack with no layer, which wasn't the check's zero, they were 0.20 V off. The measured values were interpolated or scaled from other doses, and the other elements and quantities are unchecked at this one. Measured with Sc alone, in other stacks: −0.05 V for a whole film of its oxide, with fixed charge taken out (Adachi et al., ECS Transactions 11(4), 157, 2007). Measured with Ta alone, in other stacks: about +0.1 V from a cap of unknown dose (Sato et al., VLSI Symposium 2008).", "limits": "There is no silicon channel, gate metal or fixed charge, and the layer was put at the interface by hand. The potentials have no explicit long-range electrostatics. PET-MAD's energies favour large dipoles more than r²SCAN's do, so it probably exaggerates differences between layers. The slab's free faces can set its gap. The melt's height is fixed by an assumed volume for each oxide, which the added thickness mostly repeats.", "note": "This is one small glass. Its step scatters from glass to glass by 0.6 to 1.2 V, depending on the layer, so only the mean of many is a prediction. A state's shares are as the DFT code divides it among the atoms, and another division would give other shares.", "zero_of_the_shifts": "The blank only adds HfO₂ to HfO₂, which should shift nothing, yet its vacuum step lies 0.41 ± 0.05 V from that of the stack with no layer, for an unknown cause. So the zero of these shifts is unsure by about that much, and those from the blank were mostly more negative than the measured ones. This layer's mean shift is negative from the blank and positive from the stack with no layer, so the calculation doesn't show which way it moves a threshold.", "threshold_shift_of_all_cells_V": {"mean": -0.111, "standard_error": 0.075, "cells": 128, "mean_from_the_stack_with_no_layer": 0.299}, "r2SCAN": {"vacuum_step_hafnia_less_silica_eV": -1.739, "slab_gap_eV": 3.763, "highest_filled_state_shares": {"O": 0.92, "Si": 0.0, "Hf": 0.02, "Ta": 0.02, "Sc": 0.04}, "lowest_empty_state_shares": {"O": 0.35, "Si": 0.01, "Hf": 0.03, "Ta": 0.51, "Sc": 0.11}, "threshold_shift_V": -0.286, "largest_force_left_eV_per_angstrom": 0.07, "dopants": {"Sc": {"effective_coordination_number": 5.0, "oxygen_bond_angstrom": 2.066, "share_of_its_oxygens_on_Si": 0.25, "share_of_its_oxygens_on_Hf": 0.54}, "Ta": {"effective_coordination_number": 5.37, "oxygen_bond_angstrom": 1.958, "share_of_its_oxygens_on_Si": 0.26, "share_of_its_oxygens_on_Hf": 0.55}}, "Si_O_Si_bridges": 42, "oxygens_on_one_Si": 12, "O_O_bonds": 0}, "structure_from_the_learned_potentials": {"cell_angstrom": [10.5, 10.5, 31.0], "elements": "O Si Si Si O O O Si O O O O O O O Si O O Si Si O O Si O O Si O O Si O Si O Si O Si O O O Si O O O O O Si Si O O O Si O O O O Si O O Si O O O O O Si O Si O Si Si Si O O O O O Hf O Hf O O Hf Hf Hf Hf Hf O O O Hf O O O O Hf O Hf O O O O O O O O O O O O O Hf O Hf Hf O Hf Hf O O O O Hf Hf O O O Hf O O Hf O Hf Hf Hf O O O Hf O O O O Hf O O O Ta O O O O O O O O Sc O O O Sc O Ta O O Sc O Sc O Sc O O Sc O O Ta O O Ta Ta Ta O", "tags": "111010100110101011000100100011101000011111101111011010101000010100111010111121111111212121222221221212221222122122211111211122211122221122122121111111111111111111111111111111111111", "positions_angstrom": [[2.824, 7.39, 15.656], [5.903, 9.722, 10.334], [3.122, 8.461, 10.78], [6.634, 8.382, 7.684], [7.705, 5.659, 14.63], [3.826, 2.789, 8.999], [7.747, 10.418, 14.362], [9.465, 2.589, 8.452], [0.504, 2.255, 7.988], [8.794, 8.068, 12.699], [1.554, 5.894, 9.866], [0.215, 10.23, 7.946], [4.67, 8.678, 10.438], [9.564, 5.928, 6.265], [5.391, 0.703, 9.921], [0.152, 10.073, 6.31], [10.418, 2.737, 12.063], [2.911, 7.121, 11.689], [8.408, 1.641, 6.015], [4.251, 2.934, 7.459], [5.741, 6.997, 7.686], [3.526, 1.761, 11.375], [5.97, 5.375, 7.607], [7.142, 5.053, 6.543], [6.823, 5.528, 11.564], [5.689, 0.572, 6.277], [8.088, 7.968, 7.141], [10.138, 7.206, 8.575], [9.485, 1.542, 11.5], [8.558, 9.401, 17.097], [5.819, 4.755, 10.574], [8.391, 1.663, 7.65], [2.719, 5.633, 11.01], [6.766, 9.087, 9.126], [2.854, 0.858, 6.323], [1.548, 0.157, 5.651], [4.211, 0.313, 5.607], [1.348, 0.937, 10.177], [0.845, 7.359, 9.662], [6.274, 3.69, 13.828], [4.231, 5.255, 10.545], [5.744, 1.107, 13.351], [2.037, 4.504, 11.947], [4.683, 4.481, 7.16], [10.1, 8.875, 12.241], [2.265, 0.773, 11.522], [10.004, 0.473, 19.89], [9.252, 2.029, 9.964], [3.076, 2.492, 6.398], [5.679, 2.306, 14.403], [10.085, 5.206, 12.846], [6.43, 4.784, 9.043], [0.182, 7.984, 11.007], [9.149, 4.119, 8.055], [6.185, 5.017, 14.727], [2.651, 0.53, 7.933], [2.67, 9.723, 11.664], [9.586, 7.378, 7.042], [9.504, 0.503, 5.617], [8.792, 3.213, 5.616], [6.974, 1.133, 5.426], [5.69, 3.151, 10.885], [6.045, 9.573, 6.771], [4.64, 2.102, 10.258], [5.433, 1.809, 7.314], [8.686, 4.574, 6.562], [2.167, 8.33, 9.442], [7.135, 0.383, 12.909], [0.662, 4.028, 12.721], [1.196, 0.878, 8.567], [8.067, 1.556, 12.286], [10.424, 8.464, 6.144], [8.127, 2.747, 21.92], [5.874, 4.768, 16.355], [1.156, 2.697, 18.517], [8.284, 6.753, 20.234], [10.042, 1.342, 23.758], [3.001, 4.217, 21.501], [1.298, 5.299, 21.703], [10.017, 5.735, 20.064], [10.174, 8.3, 17.689], [10.023, 4.182, 21.444], [8.249, 1.52, 20.192], [10.057, 9.515, 21.424], [6.542, 5.121, 25.147], [1.229, 2.805, 21.838], [4.793, 9.073, 25.511], [4.91, 2.689, 21.864], [4.793, 7.705, 24.041], [1.204, 8.02, 21.884], [3.037, 3.871, 23.561], [6.541, 6.589, 23.752], [10.045, 3.87, 23.564], [10.041, 5.12, 25.15], [3.039, 1.341, 23.756], [6.498, 9.483, 21.464], [4.789, 3.824, 25.512], [1.294, 9.07, 25.513], [8.193, 5.235, 21.734], [10.04, 6.589, 23.757], [8.259, 0.019, 21.661], [1.294, 3.823, 25.524], [1.291, 1.012, 25.573], [8.291, 1.016, 25.572], [1.179, 6.936, 18.175], [8.288, 6.268, 25.57], [6.548, 3.868, 23.564], [4.792, 1.014, 25.566], [6.526, 5.685, 20.013], [4.792, 2.455, 24.04], [6.549, 9.118, 23.558], [8.737, 5.666, 16.443], [1.291, 7.704, 24.038], [1.29, 6.266, 25.571], [8.292, 7.707, 24.039], [1.356, 6.788, 20.247], [4.908, 7.986, 21.865], [8.303, 7.977, 21.846], [3.218, 4.996, 16.927], [6.631, 8.284, 19.774], [10.042, 10.367, 25.144], [2.995, 9.506, 21.466], [10.042, 8.271, 19.771], [4.856, 5.209, 21.72], [3.043, 6.59, 23.756], [6.544, 10.37, 25.143], [10.044, 9.119, 23.557], [8.173, 4.18, 17.585], [4.718, 6.805, 20.193], [6.508, 3.084, 19.909], [1.291, 2.457, 24.047], [8.294, 2.459, 24.045], [3.041, 10.366, 25.143], [8.297, 3.824, 25.522], [3.038, 8.135, 20.037], [4.858, 7.126, 18.114], [3.04, 5.119, 25.148], [6.545, 1.341, 23.753], [3.118, 0.494, 19.918], [4.793, 6.266, 25.574], [8.295, 9.073, 25.514], [6.653, 8.457, 17.664], [3.041, 9.118, 23.556], [4.882, 5.923, 14.431], [4.748, 0.064, 21.712], [2.363, 1.96, 14.563], [4.105, 2.599, 14.638], [6.213, 10.198, 17.034], [2.844, 10.39, 14.81], [7.951, 1.63, 18.078], [3.224, 2.971, 19.987], [1.283, 0.044, 21.674], [6.723, 9.815, 11.748], [9.46, 1.504, 16.098], [1.375, 5.871, 16.544], [6.516, 2.037, 15.784], [6.119, 7.461, 16.047], [0.66, 8.852, 13.551], [6.509, 3.057, 17.704], [2.066, 1.97, 16.339], [6.54, 4.216, 21.455], [6.384, 0.525, 19.996], [1.324, 3.517, 14.153], [2.95, 3.048, 17.832], [9.917, 10.446, 11.752], [8.375, 6.159, 12.658], [4.749, 2.124, 18.256], [1.256, 1.584, 20.194], [0.915, 9.47, 16.577], [10.226, 7.078, 16.035], [9.824, 2.838, 17.639], [3.073, 5.631, 19.967], [8.372, 7.008, 18.006], [1.789, 8.958, 15.051], [1.64, 1.141, 12.951], [9.598, 3.045, 19.862], [4.708, 1.551, 20.202], [4.504, 6.411, 16.318], [7.885, 0.527, 16.216], [10.419, 4.546, 16.552]]}, "structure_after_r2SCAN": {"cell_angstrom": [10.5, 10.5, 31.0], "elements": "O Si Si Si O O O Si O O O O O O O Si O O Si Si O O Si O O Si O O Si O Si O Si O Si O O O Si O O O O O Si Si O O O Si O O O O Si O O Si O O O O O Si O Si O Si Si Si O O O O O Hf O Hf O O Hf Hf Hf Hf Hf O O O Hf O O O O Hf O Hf O O O O O O O O O O O O O Hf O Hf Hf O Hf Hf O O O O Hf Hf O O O Hf O O Hf O Hf Hf Hf O O O Hf O O O O Hf O O O Ta O O O O O O O O Sc O O O Sc O Ta O O Sc O Sc O Sc O O Sc O O Ta O O Ta Ta Ta O", "tags": "111010100110101011000100100011101000011111101111011010101000010100111010111121111111212121222221221212221222122122211111211122211122221122122121111111111111111111111111111111111111", "positions_angstrom": [[2.28, 7.391, 15.503], [5.827, 9.702, 10.288], [3.085, 8.458, 10.791], [6.634, 8.382, 7.684], [7.199, 5.788, 14.454], [3.826, 2.789, 8.999], [7.424, 10.473, 14.302], [9.465, 2.589, 8.452], [0.504, 2.255, 7.988], [8.569, 8.123, 12.527], [1.492, 5.915, 9.886], [0.215, 10.23, 7.946], [4.626, 8.626, 10.39], [9.564, 5.928, 6.265], [5.278, 0.669, 9.88], [0.152, 10.073, 6.31], [10.227, 2.806, 12.083], [2.858, 7.122, 11.695], [8.408, 1.641, 6.015], [4.251, 2.934, 7.459], [5.741, 6.997, 7.686], [3.445, 1.796, 11.362], [5.97, 5.375, 7.607], [7.142, 5.053, 6.543], [6.662, 5.562, 11.538], [5.689, 0.572, 6.277], [8.088, 7.968, 7.141], [10.138, 7.206, 8.575], [9.317, 1.605, 11.492], [7.977, 9.493, 17.023], [5.724, 4.732, 10.538], [8.391, 1.663, 7.65], [2.633, 5.63, 11.037], [6.766, 9.087, 9.126], [2.854, 0.858, 6.323], [1.548, 0.157, 5.651], [4.211, 0.313, 5.607], [1.298, 0.907, 10.168], [0.807, 7.384, 9.673], [5.808, 3.809, 13.619], [4.124, 5.193, 10.544], [5.494, 1.202, 13.189], [1.878, 4.55, 11.983], [4.683, 4.481, 7.16], [9.88, 8.936, 12.119], [2.211, 0.774, 11.505], [9.326, 0.597, 19.704], [9.183, 2.088, 9.956], [3.076, 2.492, 6.398], [5.334, 2.4, 14.228], [9.91, 5.293, 12.862], [6.43, 4.784, 9.043], [0.097, 8.044, 10.973], [9.149, 4.119, 8.055], [5.678, 5.15, 14.485], [2.651, 0.53, 7.933], [2.678, 9.742, 11.675], [9.586, 7.378, 7.042], [9.504, 0.503, 5.617], [8.792, 3.213, 5.616], [6.974, 1.133, 5.426], [5.661, 3.128, 10.849], [6.045, 9.573, 6.771], [4.588, 2.084, 10.257], [5.433, 1.809, 7.314], [8.686, 4.574, 6.562], [2.125, 8.351, 9.461], [6.907, 0.465, 12.84], [0.473, 4.098, 12.723], [1.196, 0.878, 8.567], [7.888, 1.62, 12.26], [10.424, 8.464, 6.144], [7.439, 2.929, 21.737], [5.378, 4.875, 16.127], [0.544, 2.86, 18.327], [7.601, 6.894, 20.033], [9.341, 1.535, 23.559], [2.32, 4.38, 21.305], [0.618, 5.471, 21.516], [9.328, 5.862, 19.868], [9.6, 8.359, 17.479], [9.346, 4.351, 21.262], [7.58, 1.665, 20.042], [9.385, 9.656, 21.216], [5.841, 5.314, 24.948], [0.562, 2.981, 21.655], [4.093, 9.266, 25.312], [4.249, 2.857, 21.672], [4.093, 7.898, 23.842], [0.527, 8.188, 21.686], [2.337, 4.063, 23.362], [5.841, 6.782, 23.553], [9.344, 4.063, 23.365], [9.341, 5.312, 24.951], [2.339, 1.534, 23.557], [5.824, 9.635, 21.262], [4.088, 4.016, 25.312], [0.594, 9.262, 25.314], [7.508, 5.408, 21.542], [9.34, 6.782, 23.558], [7.584, 0.178, 21.49], [0.593, 4.016, 25.324], [0.59, 1.205, 25.374], [7.591, 1.209, 25.373], [0.537, 6.938, 17.972], [7.587, 6.46, 25.371], [5.848, 4.061, 23.365], [4.092, 1.207, 25.366], [5.842, 5.829, 19.817], [4.092, 2.648, 23.841], [5.848, 9.311, 23.359], [8.097, 5.745, 16.324], [0.59, 7.897, 23.839], [0.59, 6.459, 25.372], [7.592, 7.899, 23.84], [0.672, 6.923, 20.046], [4.206, 8.16, 21.654], [7.617, 8.145, 21.634], [2.638, 5.04, 16.73], [5.958, 8.428, 19.574], [9.341, 10.559, 24.945], [2.31, 9.655, 21.252], [9.429, 8.389, 19.564], [4.168, 5.381, 21.526], [2.343, 6.783, 23.557], [5.843, 10.562, 24.944], [9.343, 9.312, 23.358], [7.564, 4.301, 17.528], [4.03, 6.949, 19.992], [5.879, 3.228, 19.729], [0.59, 2.65, 23.848], [7.593, 2.652, 23.846], [2.34, 10.559, 24.944], [7.596, 4.017, 25.323], [2.349, 8.277, 19.818], [4.235, 7.198, 17.909], [2.34, 5.311, 24.949], [5.845, 1.533, 23.554], [2.44, 0.638, 19.719], [4.093, 6.459, 25.374], [7.594, 9.266, 25.315], [6.032, 8.579, 17.464], [2.34, 9.311, 23.357], [4.341, 5.999, 14.213], [4.06, 0.228, 21.528], [2.054, 1.966, 14.534], [3.779, 2.615, 14.594], [5.658, 10.327, 16.815], [2.538, 10.418, 14.821], [7.346, 1.748, 17.939], [2.58, 3.107, 19.818], [0.604, 0.208, 21.484], [6.59, 9.851, 11.712], [9.015, 1.564, 16.061], [0.755, 5.88, 16.318], [6.17, 2.183, 15.606], [5.506, 7.579, 15.852], [0.367, 8.948, 13.459], [5.918, 3.159, 17.527], [1.658, 1.912, 16.282], [5.86, 4.379, 21.256], [5.718, 0.665, 19.823], [1.067, 3.581, 14.173], [2.365, 3.161, 17.697], [9.725, 10.505, 11.659], [8.179, 6.221, 12.606], [4.157, 2.247, 18.1], [0.552, 1.741, 20.018], [0.401, 9.52, 16.468], [9.592, 7.129, 15.857], [9.216, 2.969, 17.522], [2.396, 5.765, 19.766], [7.717, 7.113, 17.83], [1.4, 9.043, 14.999], [1.466, 1.164, 12.868], [9.008, 3.132, 19.734], [4.036, 1.686, 20.041], [3.948, 6.445, 16.125], [7.415, 0.628, 16.132], [9.764, 4.609, 16.35]]}, "run_times": ["melt and quench of 2 cells with the learned potential PET-MAD, 64 runs (180 atoms): 2,666 to 7,675 s each on 4 vCPUs (AMD EPYC, Intel Xeon).", "r²SCAN relaxation, 128 runs (180 atoms): 144 to 955 s each on 16 vCPUs (AMD EPYC, Intel Xeon).", "HSE06 single point, 4 runs (180 atoms): 532 to 933 s each on 16 vCPUs (AMD EPYC)."]}